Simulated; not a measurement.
{"formula": "FeNi4Rh", "space_group": "P6/mmm", "property": "plasma frequency and Fermi velocity", "method": {"name": "r²SCAN", "program": "The DFT code and BoltzTraP2 26.3.1", "known_error": "In our tests on 28 metals, its plasma frequencies missed the measured ones by 13% in the median and were mostly too high, most of all in the magnets Fe and FeSn, at 1.7 and 2.6 times the measured."}, "notes": ["BoltzTraP2 interpolated the bands from 210 irreducible k-points. The sums over the Fermi surface are at 300 K, without spin–orbit coupling. The plasma frequency is Drude's, unscreened. All electrons are taken to have one mean free path λ, which isn't calculated. Correlations that make electrons heavier are left out.", "These are the figures of the magnetic order that is given, and can change much with that order.", "The remaining notes are on the crystal's structure and ground state.", "r²SCAN puts the magnetic metals Cr, Fe and Co too low in energy beside many of their compounds, so one that has been made can seem unstable, most of all where that element is among its competing phases.", "r²SCAN can give a metal moments that are too large, or that the real one lacks, and can choose the wrong order."], "values": {"plasma_frequency_eV": 4.58, "rms_fermi_velocity_1e5_m_per_s": 3.76, "resistivity_times_mean_free_path_1e-16_ohm_m2": 11.3, "lowest_plasma_frequency_eV": 4.32, "highest_plasma_frequency_eV": 5.04, "resistivity_times_mean_free_path_along_best_axis_1e-16_ohm_m2": 10.3, "resistivity_times_mean_free_path_along_worst_axis_1e-16_ohm_m2": 11.8, "spin_polarisation_of_current_percent": 21}, "structure": {"cell": {"a": 4.013, "c": 4.96}, "sites": [["Fe", "1a", 0, 0, 0], ["Ni", "4h", "1/3", "2/3", 0.2478], ["Rh", "1b", 0, 0, 0.5]], "relaxed_in": "r²SCAN", "starting_structure": "a calculated one from the Alexandria database"}, "ground_state": {"method": "r²SCAN", "program": "dft", "energy_above_hull_meV_per_atom": 75, "magnetic_order": "ferromagnetic"}, "notes_on_the_results": {"notes": ["The plasma frequency is 4.32 eV in the ab plane and 5.04 along c, with a root mean square of 4.58.", "The resistivity times λ is 11.8 × 10⁻¹⁶ Ω m² in the ab plane and 10.3 along c, with a harmonic mean of 11.3.", "The mean plasma frequency is 3.56 eV for the majority spin and 2.88 eV for the minority spin, which add in squares. In these sums the two spins have 0.10 and 0.55 states per eV and atom, with root-mean-square velocities of 7.47 and 2.57 × 10⁵ m/s. With one relaxation time, the current's spin polarisation is 21%, in favour of the majority spin."]}, "run_times": {"this_property": ["r²SCAN single point with band energies (6 atoms, 1,440 k-points, bands at 114 k-points, spin-polarised): 32 s on 4 vCPUs (Intel Xeon).", "r²SCAN single point with band energies, 2 runs (6 atoms, 1,440 k-points, spin-polarised): 14 s (bands at 210 k-points) and 19 s (bands at 320 k-points) on 16 vCPUs (Intel Xeon).", "BoltzTraP2, band interpolation and Boltzmann transport, 2 runs (6 atoms, 11 bands): 15 s (210 irreducible k-points) and 17 s (114 irreducible k-points) on 4 vCPUs (AMD EPYC).", "Together these used 13 vCPU-minutes."]}}